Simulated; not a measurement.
{"material": "HfO2 with Zr on 75% of the cation sites, with the dopants filling adjacent cation planes in turn, normal to the polar phase's b axis, stress-free", "series": ["HfO2 with n Zr on cation sites, in a cell of 32 formula units, with the dopants filling adjacent cation planes in turn, normal to the polar phase's b axis, stress-free: the number n changes", "HfO2 with 24 Zr on cation sites, in a cell of 32 formula units, stress-free: the dopants' arrangement changes"], "method": "Plane-wave PAW DFT in our DFT code, with static nuclei, in a neutral periodic cell of 32 formula units, Zr24Hf8O64. Structures were searched with the learned potential PET-MAD, which also proposed the steps, and relaxed on r²SCAN+rVV10's forces at the k-point (¼, ¼, ¼). Values in r²SCAN, PBEsol and LDA are each relaxed again in that functional, on its own lattice, and HSE06's are single points on the r²SCAN+rVV10 structures. Energies, gaps and charges are taken on four k-points that include Γ, after a search for lower electronic states, which also tries spin in the main method, and in the others if the gap is narrow. A gap is between the last filled and the first empty level there, a defect's included. The smooth cutoff is centred at 570 eV, or 510 eV in HSE06. The cell's edges are free and its angles held, but for the monoclinic phase's own. The polar phase's long axis is a, its polar and spacer layers alternate along b, and its polar axis is c. Space groups are those of the pure oxides. Each phase was tested for a plateau by relaxing its atoms further, towards 0.001 eV/Å, and then its cell if they moved, and any fall of over 0.5 meV per formula unit was kept. Coordinations are Hoppe's effective ones, with their weighted bond lengths. The search for the tetragonal phase leans against forms in which Hf and Zr lose their eighth bond, and of two searches for a sevenfold phase, one that keeps it whole is preferred to one that half collapses. Two cells' levels are lined up by the mean electrostatic potential at their O atoms. There is no vibrational, surface or interface energy.", "known_errors": ["The checks against measurements give mean differences, for r²SCAN+rVV10 unless another method is named. Our marks were set beforehand. A value's is in brackets, and changes between compositions or stresses have to be within 50% of their size, with 80% going the right way.", "The polar phase's lattice constants, against measured ones of HfO2 with Ce, Y or Zr and of ZrO2: 0.6% off on 16 values (mark 1%). This met our marks.", "The HSE06 gap, against a film of Hf0.5Zr0.5O2: 6% too high on 1 value (mark 10%). This met our marks.", "The tetragonal phase's energy over the monoclinic's at 0 K, against the heats of that change in hot HfO2 and ZrO2: 28% too high on 2 values (mark 30%); the change is 98% off. This missed our marks.", "Whether the dopants with which one lab found a high remanent polarisation (Y, La, Sr, Ba, Nd, Sm and Er) favour polar over monoclinic HfO2, at 6.25%, more than those with a low one (Al, Ga, In, Mg, Co and Ni): 42 of 42 pairs go the right way. This met our marks. The order within either group wasn't tested.", "Which way HfO2's phases move with more Y, Sr, Ba, Mg or Ce, against experiment: 5 of 6 go the right way. This met our marks. The wrong one is Mg's.", "Other dopants weren't checked, nor the effects of vacancies or strain.", "VASP's r²SCAN+rVV10 differs by 6% on 23 energies (of 36 meV per formula unit on average).", "In undoped crystals, on 33 energies (of 47 meV per formula unit on average), the differences from the RPA are 6% for r²SCAN+rVV10, 33% for r²SCAN, 13% for PBEsol, 35% for LDA and 50% for HSE06.", "A doped cell's stress-free phases are searched twice, the second time harder. So a lower form may remain.", "Another quasi-random arrangement of the dopants changed 84 energies between phases by 24% on average, and 28 meV per formula unit at most."], "doubts": ["Some of these results are doubtful; see the notes after them."], "energy_over_the_polar_phase_meV_per_formula_unit": {"monoclinic (P2₁/c)": {"r²SCAN+rVV10": -36.3, "r²SCAN": -52.9, "PBEsol": -54.4, "LDA": -41.6, "HSE06": -63.8, "methods_agree_on_the_sign": "yes"}, "antipolar orthorhombic (Pbca)": {"r²SCAN+rVV10": -15.3, "r²SCAN": -11.5, "PBEsol": -12.6, "LDA": -14.5, "HSE06": -9.0, "methods_agree_on_the_sign": "yes"}, "tetragonal (P4₂/nmc)": {"r²SCAN+rVV10": 40.4, "r²SCAN": 43.4, "PBEsol": 38.3, "LDA": 24.6, "HSE06": 43.0, "methods_agree_on_the_sign": "yes"}, "non-polar orthorhombic (Pbcn)": {"r²SCAN+rVV10": 98.8, "r²SCAN": 59.1, "PBEsol": 96.3, "HSE06": 31.9, "methods_agree_on_the_sign": "yes among these, but there is no value in LDA"}}, "lowest_of_these": {"r²SCAN+rVV10": "monoclinic", "r²SCAN": "monoclinic", "PBEsol": "monoclinic", "LDA": "monoclinic", "HSE06": "monoclinic"}, "changes": {"from": "HfO2 with Zr on 75% of the cation sites, stress-free", "the polar phase's own energy, in meV per formula unit": {"r²SCAN+rVV10": -0.1, "r²SCAN": -0.1, "PBEsol": 0.0, "LDA": -0.1, "HSE06": 0.1, "methods_agree_on_the_sign": "too close to tell"}, "the monoclinic (P2₁/c) phase's energy over the polar phase's, in meV per formula unit": {"r²SCAN+rVV10": 0.1, "r²SCAN": 0.1, "PBEsol": 0.1, "LDA": 0.1, "HSE06": 0.1, "methods_agree_on_the_sign": "too close to tell"}, "the antipolar orthorhombic (Pbca) phase's energy over the polar phase's, in meV per formula unit": {"r²SCAN+rVV10": 0.0, "r²SCAN": 0.0, "PBEsol": 0.0, "LDA": 0.0, "HSE06": 0.0, "methods_agree_on_the_sign": "too close to tell"}, "the tetragonal (P4₂/nmc) phase's energy over the polar phase's, in meV per formula unit": {"r²SCAN+rVV10": 0.2, "r²SCAN": 0.1, "PBEsol": 0.1, "LDA": 0.0, "HSE06": 0.2, "methods_agree_on_the_sign": "too close to tell"}, "the non-polar orthorhombic (Pbcn) phase's energy over the polar phase's, in meV per formula unit": {"r²SCAN+rVV10": -0.4, "r²SCAN": -0.3, "PBEsol": -0.2, "HSE06": 0.1, "methods_agree_on_the_sign": "too close to tell among these, but there is no value in LDA", "note": "The other case's record lists a doubt on this."}, "the polar phase's gap, in eV": {"r²SCAN+rVV10": 0.04, "r²SCAN": 0.03, "PBEsol": 0.03, "LDA": 0.03, "HSE06": 0.03, "methods_agree_on_the_sign": "too close to tell"}, "the polar phase's last filled and first empty levels, in eV": {"HSE06": [0.0, 0.03]}}, "phases": {"polar orthorhombic (Pca2₁)": {"search": "PET-MAD relaxed 3 starts, of which 3 kept this phase, and r²SCAN+rVV10 refined 2.", "r²SCAN+rVV10": {"a_b_c_A": [5.26, 5.051, 5.073], "volume_per_cation_site_A3": 33.69, "by_element": {"Zr": {"coordination": 6.8, "bond_A": 2.146, "bader_charge_e": 2.69}, "Hf": {"coordination": 6.8, "bond_A": 2.134, "bader_charge_e": 2.73}, "O": {"coordination": 3.4, "bond_A": 2.142, "bader_charge_e": -1.35}}, "mean_anion_shifts_from_fluorite_A": {"tetragonal_along_a": 0.356, "polar_along_c": 0.288, "antipolar_along_c": 0.282}, "rms_shift_from_the_pure_phase_A": 0.03}, "r²SCAN": {"a_b_c_A": [5.276, 5.062, 5.087]}, "PBEsol": {"a_b_c_A": [5.249, 5.043, 5.063]}, "LDA": {"a_b_c_A": [5.205, 5.007, 5.022]}, "gap_eV": {"r²SCAN+rVV10": 4.51, "r²SCAN": 4.5, "PBEsol": 3.97, "LDA": 3.99, "HSE06": 5.64}}, "monoclinic (P2₁/c)": {"search": "PET-MAD relaxed 3 starts, of which 3 kept this phase, and r²SCAN+rVV10 refined 2.", "r²SCAN+rVV10": {"a_b_c_A": [5.281, 5.118, 5.22], "angles_deg": [90.0, 90.0, 99.2], "volume_per_cation_site_A3": 34.83, "by_element": {"Zr": {"coordination": 6.7, "bond_A": 2.141, "bader_charge_e": 2.68}, "Hf": {"coordination": 6.7, "bond_A": 2.13, "bader_charge_e": 2.72}, "O": {"coordination": 3.4, "bond_A": 2.139, "bader_charge_e": -1.35}}}, "r²SCAN": {"a_b_c_A": [5.321, 5.143, 5.214], "angles_deg": [90.0, 90.0, 99.4]}, "PBEsol": {"a_b_c_A": [5.289, 5.12, 5.202], "angles_deg": [90.0, 90.0, 99.6]}, "LDA": {"a_b_c_A": [5.233, 5.076, 5.171], "angles_deg": [90.0, 90.0, 99.5]}, "gap_eV": {"r²SCAN+rVV10": 4.23, "r²SCAN": 4.22, "PBEsol": 3.65, "LDA": 3.66, "HSE06": 5.31}, "last_filled_and_first_empty_levels'_shifts_from_the_polar_phase_eV": {"HSE06": [0.01, -0.31]}}, "antipolar orthorhombic (Pbca)": {"search": "PET-MAD relaxed 3 starts, of which 3 kept this phase, and r²SCAN+rVV10 refined 2.", "r²SCAN+rVV10": {"a_b_c_A": [5.249, 5.023, 5.074], "volume_per_cation_site_A3": 33.45, "by_element": {"Zr": {"coordination": 6.8, "bond_A": 2.149, "bader_charge_e": 2.69}, "Hf": {"coordination": 6.9, "bond_A": 2.137, "bader_charge_e": 2.73}, "O": {"coordination": 3.5, "bond_A": 2.144, "bader_charge_e": -1.35}}}, "r²SCAN": {"a_b_c_A": [5.259, 5.036, 5.089]}, "PBEsol": {"a_b_c_A": [5.24, 5.014, 5.065]}, "LDA": {"a_b_c_A": [5.202, 4.977, 5.023]}, "gap_eV": {"r²SCAN+rVV10": 4.45, "r²SCAN": 4.42, "PBEsol": 3.89, "LDA": 3.93, "HSE06": 5.58}, "last_filled_and_first_empty_levels'_shifts_from_the_polar_phase_eV": {"HSE06": [-0.13, -0.18]}}, "tetragonal (P4₂/nmc)": {"search": "PET-MAD relaxed 3 starts, of which 3 kept this phase, and r²SCAN+rVV10 refined 2.", "r²SCAN+rVV10": {"a_b_c_A": [5.195, 5.073, 5.073], "volume_per_cation_site_A3": 33.42, "by_element": {"Zr": {"coordination": 6.7, "bond_A": 2.157, "bader_charge_e": 2.7}, "Hf": {"coordination": 6.5, "bond_A": 2.137, "bader_charge_e": 2.74}, "O": {"coordination": 3.3, "bond_A": 2.152, "bader_charge_e": -1.35}}, "rms_shift_from_the_pure_phase_A": 0.01, "share_of_Hf_and_Zr_with_eight_bonds_of_those_that_vacancies_allow": 1}, "r²SCAN": {"a_b_c_A": [5.22, 5.084, 5.084]}, "PBEsol": {"a_b_c_A": [5.176, 5.063, 5.063]}, "LDA": {"a_b_c_A": [5.109, 5.024, 5.025]}, "gap_eV": {"r²SCAN+rVV10": 4.71, "r²SCAN": 4.71, "PBEsol": 4.12, "LDA": 4.05, "HSE06": 5.81}, "last_filled_and_first_empty_levels'_shifts_from_the_polar_phase_eV": {"HSE06": [-0.21, -0.03]}}, "non-polar orthorhombic (Pbcn)": {"search": "PET-MAD relaxed 3 starts, of which 3 kept this phase, and r²SCAN+rVV10 refined 2.", "r²SCAN+rVV10": {"a_b_c_A": [5.675, 4.98, 5.201], "volume_per_cation_site_A3": 36.75, "by_element": {"Zr": {"coordination": 5.8, "bond_A": 2.097, "bader_charge_e": 2.7}, "Hf": {"coordination": 5.8, "bond_A": 2.079, "bader_charge_e": 2.73}, "O": {"coordination": 2.9, "bond_A": 2.092, "bader_charge_e": -1.36}}}, "r²SCAN": {"a_b_c_A": [5.727, 4.968, 5.23]}, "PBEsol": {"a_b_c_A": [5.684, 4.966, 5.197]}, "gap_eV": {"r²SCAN+rVV10": 5.13, "r²SCAN": 5.06, "PBEsol": 4.55, "HSE06": 6.27}, "last_filled_and_first_empty_levels'_shifts_from_the_polar_phase_eV": {"HSE06": [-0.4, 0.23]}}}, "r²SCAN+rVV10_structure_of_the_polar_phase": {"cell_A": [[10.52, 0.0, 0.0], [0.0, 10.101, 0.0], [0.0, 0.0, 10.145]], "fractional_positions": {"Zr": "0.0153 0.0077 0.0005; 0.0153 0.0077 0.5005; 0.9847 0.2415 0.2502; 0.9847 0.2415 0.7502; 0.0156 0.5095 0.9993; 0.0156 0.5095 0.4993; 0.2346 0.0076 0.2505; 0.2346 0.0076 0.7505; 0.2654 0.2416 0.0002; 0.2654 0.2416 0.5002; 0.2343 0.5095 0.2493; 0.2343 0.5095 0.7493; 0.5153 0.0077 0.0005; 0.5153 0.0077 0.5005; 0.4847 0.2415 0.2502; 0.4847 0.2415 0.7502; 0.5156 0.5095 0.9993; 0.5156 0.5095 0.4993; 0.7346 0.0076 0.2505; 0.7346 0.0076 0.7505; 0.7654 0.2416 0.0002; 0.7654 0.2416 0.5002; 0.7343 0.5095 0.2493; 0.7343 0.5095 0.7493", "Hf": "0.9839 0.7413 0.2500; 0.9839 0.7413 0.7500; 0.2661 0.7413 0.0000; 0.2661 0.7413 0.5000; 0.4839 0.7413 0.2500; 0.4839 0.7413 0.7500; 0.7661 0.7413 0.0000; 0.7661 0.7413 0.5000", "O": "0.1340 0.1441 0.1265; 0.1160 0.1441 0.3765; 0.1340 0.1441 0.6265; 0.1160 0.1441 0.8765; 0.0657 0.4117 0.1813; 0.1842 0.4116 0.4314; 0.0657 0.4117 0.6813; 0.1842 0.4116 0.9314; 0.1334 0.6465 0.1251; 0.1166 0.6465 0.3751; 0.1334 0.6465 0.6251; 0.1166 0.6465 0.8751; 0.0657 0.9097 0.1826; 0.1842 0.9097 0.4327; 0.0657 0.9097 0.6826; 0.1842 0.9097 0.9327; 0.3838 0.1061 0.1258; 0.3661 0.1061 0.3758; 0.3838 0.1061 0.6258; 0.3661 0.1061 0.8758; 0.3160 0.3402 0.1816; 0.4341 0.3402 0.4315; 0.3160 0.3402 0.6816; 0.4341 0.3402 0.9315; 0.3837 0.6072 0.1247; 0.3663 0.6072 0.3747; 0.3837 0.6072 0.6247; 0.3663 0.6072 0.8747; 0.3170 0.8396 0.1793; 0.4330 0.8396 0.4292; 0.3170 0.8396 0.6793; 0.4330 0.8396 0.9292; 0.6340 0.1441 0.1265; 0.6160 0.1441 0.3765; 0.6340 0.1441 0.6265; 0.6160 0.1441 0.8765; 0.5657 0.4117 0.1813; 0.6842 0.4116 0.4314; 0.5657 0.4117 0.6813; 0.6842 0.4116 0.9314; 0.6334 0.6465 0.1251; 0.6166 0.6465 0.3751; 0.6334 0.6465 0.6251; 0.6166 0.6465 0.8751; 0.5657 0.9097 0.1826; 0.6842 0.9097 0.4327; 0.5657 0.9097 0.6826; 0.6842 0.9097 0.9327; 0.8838 0.1061 0.1258; 0.8661 0.1061 0.3758; 0.8838 0.1061 0.6258; 0.8661 0.1061 0.8758; 0.8160 0.3402 0.1816; 0.9341 0.3402 0.4315; 0.8160 0.3402 0.6816; 0.9341 0.3402 0.9315; 0.8837 0.6072 0.1247; 0.8663 0.6072 0.3747; 0.8837 0.6072 0.6247; 0.8663 0.6072 0.8747; 0.8170 0.8396 0.1793; 0.9330 0.8396 0.4292; 0.8170 0.8396 0.6793; 0.9330 0.8396 0.9292"}}, "notes_on_the_results": {"doubts": ["In LDA, the Pbcn phase relaxed to a structure nearer to the tetragonal phase. It ended 0.04 Å rms from the pure tetragonal phase, with 0 atoms over 0.7 Å from its sites, and 4% of the way to the polar phase."]}, "run_times": ["one phase's search with PET-MAD, and its r²SCAN+rVV10 relaxations in our DFT code, 10 runs (96 atoms): 70 to 376 s each on 8 vCPUs (Intel Xeon).", "tighter r²SCAN+rVV10 relaxations of the phases in our DFT code, 5 runs (96 atoms): 52 to 75 s each on 8 vCPUs (AMD EPYC, Intel Xeon).", "r²SCAN+rVV10 single points in our DFT code, with a search for lower electronic states and Bader charges (96 atoms): 2,684 s on 8 vCPUs (Intel Xeon).", "the phases, bands and saddle relaxed again in r²SCAN, in our DFT code, with steps from PET-MAD (96 atoms): 5,406 s on 8 vCPUs (Intel Xeon).", "tighter r²SCAN relaxations of the phases in our DFT code (96 atoms): 357 s on 8 vCPUs (Intel Xeon).", "r²SCAN single points in our DFT code, with a search for lower electronic states (96 atoms): 935 s on 8 vCPUs (Intel Xeon).", "the phases, bands and saddle relaxed again in PBEsol, in our DFT code, with steps from PET-MAD (96 atoms): 1,766 s on 8 vCPUs (Intel Xeon).", "tighter PBEsol relaxations of the phases in our DFT code (96 atoms): 246 s on 8 vCPUs (AMD EPYC).", "PBEsol single points in our DFT code, with a search for lower electronic states (96 atoms): 193 s on 8 vCPUs (Intel Xeon).", "the phases, bands and saddle relaxed again in LDA, in our DFT code, with steps from PET-MAD (96 atoms): 5,934 s on 8 vCPUs (Intel Xeon).", "tighter LDA relaxations of the phases in our DFT code (96 atoms): 298 s on 8 vCPUs (Intel Xeon).", "LDA single points in our DFT code, with a search for lower electronic states (96 atoms): 134 s on 8 vCPUs (AMD EPYC).", "HSE06 single points in our DFT code, with a search for lower electronic states (96 atoms): 5,777 s on 16 vCPUs (Intel Xeon).", "r²SCAN+rVV10 single points in our DFT code, with a search for lower electronic states (96 atoms): 404 s on 8 vCPUs (Intel Xeon).", "HSE06 single points in our DFT code, with a search for lower electronic states (96 atoms): 77 s on one H100."]}